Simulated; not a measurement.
{"subject": "Diffusion of Pd in place of Al, with one Al vacancy, along the (211) twin boundary of CuAl2 (θ phase)", "series": ["Vacancies, alone or with a guest, diffusing along the (211) twin boundary of CuAl2 (θ phase), in which the moving element changes", "Diffusion of Pd in place of Al, with one Al vacancy, along grain boundaries of CuAl2 (θ phase), in which the boundary changes"], "method": "Plane-wave PAW r²SCAN, at a cutoff of 450 eV, with no spin–orbit coupling, zero-point energy, tunnelling or entropy. The periodic cell has 144 sites and one defect, 8.4 Å from its images. Its size is fixed, as are the atoms at its second boundary, 14.1 Å away. The perfect crystal's cell has 96 sites, and meshes that are about as dense. A learned potential proposed the defect's forms and the hops between them, some of several atoms at once, within about 4.5 Å of the boundary. An optimiser of ours then relaxed on r²SCAN's forces the forms that might be lowest, and the forms and saddles of the lowest routes, aiming at 0.03 eV/Å, on 5 k-points and with a Gaussian smearing of 0.25 eV. Those runs had no spin. Hops in which atoms pass from site to site in a ring round the cell, or that take an antisite about half its width from the rest of the defect, were left out. Each relaxed hop was traced from end to end, in steps that move no atom by more than about 1 Å, so a short one may have no points but its ends and its top. No frequencies were calculated. Each energy is a single point on 27 k-points, with a search for lower electronic states, extrapolated from a smearing of 0.15 eV. There the program solves a few k-points and interpolates to the rest, and the search's trials take a coarser mesh. The other methods are such single points on r²SCAN's deciding structures, on 27 k-points, scaled to their own volume of CuAl2: PBEsol (360 eV, lengths × 1.0011) and RPBE (360 eV, lengths × 1.0199). Lengths, charges and moments are r²SCAN's. A route is a chain of hops that carries Pd on without end, at least partly along the named direction, and its migration barrier is its highest point over that defect's lowest form. A guest and its vacancy or extra atom travel together, within about half the cell's width, so routes on which they part are left out. Of the host's atoms only Al was sent from site to site, so forms and routes with antisites weren't sought, though any that turned up count. They could raise or lower the barrier. Each migration barrier counts from the lowest state in its own cell, so where the boundary binds the mover it can have a higher one than the crystal and still carry more.", "known_errors": "In random cases without a gap, a second search, twice as hard and on another potential, changed the easiest direction's value by 0.03 eV on average (2% of the mean value), and by over 0.1 eV in 4 of 32, and the other direction's by 0.02 eV on average (1% of the mean value), and by over 0.1 eV in 3 of 32. In tests, mostly of metals' grain boundaries, a new search in a cell of about twice the area changed the easiest direction's value by 0.15 eV on average (8% of the mean value), and by over 0.1 eV in 7 of 12, and the other direction's by 0.13 eV on average (6% of the mean value), and by over 0.1 eV in 3 of 11. One ordered boundary or interface at 0 K isn't a real one, which is more disordered and has many routes. ", "lab_check": "Too few measurements could be compared to pass or fail our migration barriers in conducting compounds. The mean error of r²SCAN was 1.56 eV for 3 loosely measured activation energies of guests in films of TiN (205% of their size, with all of ours too high). Such measurements disagree widely, and a film may have open gaps between its grains.", "clean_boundary": {"method": "r²SCAN", "crystal": "θ phase", "disorientation_deg": 68.16, "energy_J_m2": 0.283, "excess_volume_A": -0.0, "work_of_separation_J_m2": 2.2, "roomiest_hole_radius_A": 2.11, "roomiest_hole_radius_in_the_bulk_A": 1.85, "repeat_in_coincidence_cells": 1, "found_by": "A search of 873 trials on interatomic potentials, ranked by the learned PET-MAD, varied the grains' slide, the boundary's number of atoms and its repeat, at the crystal's composition. r²SCAN relaxed the lowest candidates, and this is the lowest of those that ended soundly, or the simplest that ties with it."}, "doubts": ["At the boundary a lone Al vacancy's lowest form has antisites in r²SCAN. Those weren't sought systematically beside the guest, so the pair may be only metastable, and its values don't compare with that vacancy's."], "in_the_perfect_crystal": [{"defect": "Pd in place of Al, with one Al vacancy", "searched": {"PET-MAD": {"starts": 122, "forms": 24, "paths": 77}, "r²SCAN": {"forms": 10, "paths": 6, "further_tops_looked_at": 1}}, "forms": [{"form": "A", "Pd": {"neighbours_A": {"Al": [2.5, 2.8, 2.82, 2.85, 2.86, 2.95, 2.97, 3.13], "Cu": [2.68, 2.68, 2.72, 2.73]}, "next_atom_beyond_those_A": 3.36, "Voronoi_volume_A3": 15.7, "from_the_nearest_Al_site_A": 0.22, "Bader_charge_e": -1.21}, "emptiest_Al_site_before_it_was_emptied": {"neighbours_A": {"Cu": [2.56, 2.56, 2.56, 2.56], "Al": [2.7, 2.85, 2.85, 3.07, 3.07, 3.07, 3.07, 3.19, 3.19, 3.19, 3.19]}, "next_atom_beyond_those_A": 4.24, "Voronoi_volume_A3": 15.6}, "nearest_atom_to_that_site_now_A": 2.57, "Pd_to_that_A": 3.06, "over_the_lowest_form_eV": {"r²SCAN": 0.0}}, {"form": "B", "Pd": {"neighbours_A": {"Al": [2.5, 2.81, 2.83, 2.87, 2.89, 2.93, 2.97, 3.13], "Cu": [2.67, 2.68, 2.7, 2.72]}, "next_atom_beyond_those_A": 3.36, "Voronoi_volume_A3": 15.8, "from_the_nearest_Al_site_A": 0.21, "Bader_charge_e": -1.21}, "emptiest_Al_site_before_it_was_emptied": {"neighbours_A": {"Cu": [2.56, 2.56, 2.56, 2.56], "Al": [2.7, 2.85, 2.85, 3.07, 3.07, 3.07, 3.07, 3.19, 3.19, 3.19, 3.19]}, "next_atom_beyond_those_A": 4.24, "Voronoi_volume_A3": 15.6}, "nearest_atom_to_that_site_now_A": 2.55, "Pd_to_that_A": 2.96, "over_the_lowest_form_eV": {"r²SCAN": 0.04}}, {"form": "C", "Pd": {"neighbours_A": {"Al": [2.53, 2.76, 2.77, 2.97, 2.98, 2.98, 3.0, 3.07, 3.17, 3.27, 3.29], "Cu": [2.68, 2.69, 2.69, 2.69]}, "next_atom_beyond_those_A": 4.11, "Voronoi_volume_A3": 15.4, "from_the_nearest_Al_site_A": 0.15, "Bader_charge_e": -1.16}, "emptiest_Al_site_before_it_was_emptied": {"neighbours_A": {"Cu": [2.56, 2.56, 2.56, 2.56], "Al": [2.7, 2.85, 2.85, 3.07, 3.07, 3.07, 3.07, 3.19, 3.19, 3.19, 3.19]}, "next_atom_beyond_those_A": 4.24, "Voronoi_volume_A3": 15.6}, "nearest_atom_to_that_site_now_A": 2.59, "Pd_to_that_A": 5.71, "over_the_lowest_form_eV": {"r²SCAN": 0.05}}, {"form": "D", "Pd": {"neighbours_A": {"Al": [2.48, 2.79, 2.93, 2.93, 2.94, 2.94, 3.07, 3.08], "Cu": [2.69, 2.7, 2.7, 2.7]}, "next_atom_beyond_those_A": 3.37, "Voronoi_volume_A3": 16.3, "from_the_nearest_Al_site_A": 0.25, "Bader_charge_e": -1.06}, "emptiest_Al_site_before_it_was_emptied": {"neighbours_A": {"Cu": [2.56, 2.56, 2.56, 2.56], "Al": [2.7, 2.85, 2.85, 3.07, 3.07, 3.07, 3.07, 3.19, 3.19, 3.19, 3.19]}, "next_atom_beyond_those_A": 4.24, "Voronoi_volume_A3": 15.6}, "nearest_atom_to_that_site_now_A": 2.59, "Pd_to_that_A": 2.99, "over_the_lowest_form_eV": {"r²SCAN": 0.15}}], "main_hops": [{"hop": 1, "between_forms": ["D", "one that isn't listed"], "atoms_that_move_A": [["Al", 2.71]], "Al_at_the_top": {"neighbours_A": {"Cu": [2.32, 2.32]}, "next_atom_beyond_those_A": 2.76, "Voronoi_volume_A3": 19.0, "Bader_charge_e": 1.26}, "top_over_the_lowest_form_eV": {"r²SCAN": 0.72}}, {"hop": 2, "between_forms": ["D", "D"], "atoms_that_move_A": [["Pd", 3.14]], "Pd_at_the_top": {"neighbours_A": {"Cu": [2.48, 2.48], "Al": [2.5, 2.5]}, "next_atom_beyond_those_A": 3.0, "Voronoi_volume_A3": 18.6, "Bader_charge_e": -1.15}, "top_over_its_two_ends_eV": {"r²SCAN": [0.65, 0.65]}, "top_over_the_lowest_form_eV": {"r²SCAN": 0.79}}], "lowest_route_in_any_direction": {"hops_in_a_repeat": 10, "repeat_A": 4.87, "highest_hop": 2, "migration_barrier_eV": {"r²SCAN": 0.79, "PBEsol": 0.82, "RPBE": 0.68}}}], "at_the_boundary": [{"defect": "Pd in place of Al, with one Al vacancy", "searched": {"PET-MAD": {"starts": 700, "forms": 330, "paths": 544}, "r²SCAN": {"forms": 17, "paths": 9, "further_tops_looked_at": 2}}, "forms": [{"form": "A", "Pd": {"height_A": 0.77, "neighbours_A": {"Al": [2.51, 2.58, 2.6, 2.68, 2.8, 2.82, 2.96, 3.15, 3.26], "Cu": [2.62, 2.8, 2.92, 3.0]}, "next_atom_beyond_those_A": 3.89, "Voronoi_volume_A3": 14.9, "from_the_nearest_Al_site_A": 0.41, "Bader_charge_e": -1.9}, "emptiest_Al_site_before_it_was_emptied": {"height_A": 1.32, "neighbours_A": {"Cu": [2.46, 2.49, 2.55, 2.56], "Al": [2.63, 2.86, 2.87, 3.06, 3.06, 3.07, 3.09]}, "next_atom_beyond_those_A": 3.13, "Voronoi_volume_A3": 15.5}, "nearest_atom_to_that_site_now_A": 2.23, "Pd_to_that_A": 3.94, "over_the_lowest_form_eV": {"r²SCAN": 0.0}}, {"form": "B", "Pd": {"height_A": 0.78, "neighbours_A": {"Al": [2.51, 2.57, 2.61, 2.7, 2.8, 2.82, 3.04, 3.1, 3.21], "Cu": [2.61, 2.79, 2.89, 2.93]}, "next_atom_beyond_those_A": 3.91, "Voronoi_volume_A3": 14.9, "from_the_nearest_Al_site_A": 0.39, "Bader_charge_e": -1.88}, "emptiest_Al_site_before_it_was_emptied": {"height_A": 1.49, "neighbours_A": {"Cu": [2.57, 2.61, 2.64, 2.71], "Al": [2.64, 2.74, 2.86, 2.93, 2.98, 2.99, 3.0, 3.11, 3.2, 3.2]}, "next_atom_beyond_those_A": 3.93, "Voronoi_volume_A3": 15.4}, "nearest_atom_to_that_site_now_A": 2.31, "Pd_to_that_A": 4.44, "over_the_lowest_form_eV": {"r²SCAN": 0.0}}, {"form": "C", "Pd": {"height_A": 0.79, "neighbours_A": {"Al": [2.5, 2.56, 2.58, 2.73, 2.77, 2.81, 3.03], "Cu": [2.59, 2.78, 2.94, 3.06]}, "next_atom_beyond_those_A": 3.28, "Voronoi_volume_A3": 15.0, "from_the_nearest_Al_site_A": 0.47, "Bader_charge_e": -1.86}, "emptiest_Al_site_before_it_was_emptied": {"height_A": 0.72, "neighbours_A": {"Cu": [2.45, 2.52, 2.67, 2.71], "Al": [2.63, 2.74, 2.75, 2.83, 3.05, 3.06, 3.08, 3.2, 3.22]}, "next_atom_beyond_those_A": 3.81, "Voronoi_volume_A3": 15.4}, "nearest_atom_to_that_site_now_A": 2.19, "Pd_to_that_A": 4.82, "over_the_lowest_form_eV": {"r²SCAN": 0.05}}, {"form": "D", "Pd": {"height_A": 1.33, "neighbours_A": {"Al": [2.5, 2.71, 2.74, 2.79, 2.79, 2.82, 2.9, 3.03], "Cu": [2.72, 2.73, 2.8]}, "next_atom_beyond_those_A": 3.53, "Voronoi_volume_A3": 16.1, "from_the_nearest_Al_site_A": 0.3}, "emptiest_Al_site_before_it_was_emptied": {"height_A": 0.72, "neighbours_A": {"Cu": [2.45, 2.52, 2.67, 2.71], "Al": [2.63, 2.74, 2.75, 2.83, 3.05, 3.06, 3.08, 3.2, 3.22]}, "next_atom_beyond_those_A": 3.81, "Voronoi_volume_A3": 15.4}, "nearest_atom_to_that_site_now_A": 2.23, "Pd_to_that_A": 3.09, "over_the_lowest_form_eV": {"r²SCAN": 0.4}}, {"form": "E", "Pd": {"height_A": 1.34, "neighbours_A": {"Al": [2.6, 2.74, 2.78, 2.78, 2.83, 2.85, 2.92, 3.05], "Cu": [2.71, 2.77, 2.78]}, "next_atom_beyond_those_A": 3.43, "Voronoi_volume_A3": 16.9, "from_the_nearest_Al_site_A": 0.15, "Bader_charge_e": -1.27}, "emptiest_Al_site_before_it_was_emptied": {"height_A": 0.72, "neighbours_A": {"Cu": [2.45, 2.52, 2.67, 2.71], "Al": [2.63, 2.74, 2.75, 2.83, 3.05, 3.06, 3.08, 3.2, 3.22]}, "next_atom_beyond_those_A": 3.81, "Voronoi_volume_A3": 15.4}, "nearest_atom_to_that_site_now_A": 2.14, "Pd_to_that_A": 2.61, "over_the_lowest_form_eV": {"r²SCAN": 0.42}}, {"form": "F", "Pd": {"height_A": 1.35, "neighbours_A": {"Al": [2.57, 2.71, 2.76, 2.79, 2.79, 2.8, 2.94, 3.18, 3.28], "Cu": [2.69, 2.7, 2.73]}, "next_atom_beyond_those_A": 3.49, "Voronoi_volume_A3": 16.2, "from_the_nearest_Al_site_A": 0.02}, "emptiest_Al_site_before_it_was_emptied": {"height_A": 1.32, "neighbours_A": {"Cu": [2.46, 2.49, 2.55, 2.56], "Al": [2.63, 2.86, 2.87, 3.06, 3.06, 3.07, 3.09]}, "next_atom_beyond_those_A": 3.13, "Voronoi_volume_A3": 15.5}, "nearest_atom_to_that_site_now_A": 2.25, "Pd_to_that_A": 3.06, "over_the_lowest_form_eV": {"r²SCAN": 0.45}}], "main_hops": [{"hop": 1, "between_forms": ["D", "C"], "atoms_that_move_A": [["Pd", 3.0], ["Al", 2.83]], "Pd_at_the_top": {"height_A": 1.34, "neighbours_A": {"Al": [2.54, 2.68, 2.69, 2.72, 2.77, 2.89], "Cu": [2.57, 2.58, 2.71]}, "next_atom_beyond_those_A": 3.41, "Voronoi_volume_A3": 16.8, "Bader_charge_e": -1.28}, "top_over_its_two_ends_eV": {"r²SCAN": [0.32, 0.67]}, "top_over_the_lowest_form_eV": {"r²SCAN": 0.72}}, {"hop": 2, "between_forms": ["one that isn't listed", "one that isn't listed"], "atoms_that_move_A": [["Al", 2.73]], "Al_at_the_top": {"height_A": 0.88, "neighbours_A": {"Cu": [2.34], "Pd": [2.42]}, "next_atom_beyond_those_A": 2.76, "Voronoi_volume_A3": 19.1, "Bader_charge_e": 1.13}, "top_over_the_lowest_form_eV": {"r²SCAN": 0.72}}, {"hop": 3, "between_forms": ["E", "F"], "atoms_that_move_A": [["Al", 1.89]], "Al_at_the_top": {"height_A": 0.18, "neighbours_A": {"Pd": [2.47], "Cu": [2.5, 2.56, 3.02], "Al": [2.72, 2.82]}, "next_atom_beyond_those_A": 3.24, "Voronoi_volume_A3": 19.1, "Bader_charge_e": 1.1}, "top_over_its_two_ends_eV": {"r²SCAN": [0.38, 0.35]}, "top_over_the_lowest_form_eV": {"r²SCAN": 0.8}}], "lowest_route_along_[01-1]": {"hops_in_a_repeat": 9, "repeat_A": {"[01-1]": 0.84, "normal to [01-1]": 4.8}, "highest_hop": 3, "migration_barrier_eV": {"r²SCAN": 0.8, "PBEsol": 0.68, "RPBE": 0.66}}, "lowest_route_along_the_normal_to_[01-1]": {"hops_in_a_repeat": 9, "repeat_A": {"[01-1]": 0.84, "normal to [01-1]": 4.8}, "highest_hop": 3, "migration_barrier_eV": {"r²SCAN": 0.8, "PBEsol": 0.68, "RPBE": 0.66}}}], "result": {"in the perfect crystal": {"migration_barrier_eV": {"r²SCAN": 0.79, "PBEsol": 0.82, "RPBE": 0.68}}, "along [01-1]": {"migration_barrier_eV": {"r²SCAN": 0.8, "PBEsol": 0.68, "RPBE": 0.66}}, "along the normal to [01-1]": {"migration_barrier_eV": {"r²SCAN": 0.8, "PBEsol": 0.68, "RPBE": 0.66}}, "segregation_energy_eV_negative_if_bound": {"r²SCAN": -1.1, "PBEsol": -1.07, "RPBE": -1.03}, "easiest_top_over_the_lowest_state_in_the_perfect_crystal_eV": {"r²SCAN": -0.29, "PBEsol": -0.38, "RPBE": -0.37}, "easiest_direction_less_the_perfect_crystal_eV": {"r²SCAN": 0.01, "PBEsol": -0.14, "RPBE": -0.01}, "agreement": "In PBEsol the migration barrier is lower along the boundary. In r²SCAN and RPBE the difference is within 0.05 eV of zero. They span 0.15 eV, or 107% of the largest.", "with_the_segregation_energy_counted": {"about": "That difference plus the segregation energy is the change in the activation energy of the flux that this defect carries, while it's dilute and in equilibrium with the perfect crystal. A strongly bound one soon fills its sites, and then gains less. Another defect may carry more.", "easiest_direction_less_the_perfect_crystal_eV": {"r²SCAN": -1.09, "PBEsol": -1.21, "RPBE": -1.04}, "agreement": "The methods agree on the sign. In r²SCAN, PBEsol and RPBE that flux has a lower activation energy along the boundary. They span 0.17 eV, or 14% of the largest."}, "log10_rates": {"about": "The common logarithm of (kT/h) exp(−E/kT), per second, with that migration barrier as E. The prefactor is assumed, and entropies and correlation are left out, so it may be off by a few powers of ten. It's for a defect that is already there.", "at_100_C": {"easiest direction": {"r²SCAN": 2.1, "PBEsol": 3.7, "RPBE": 4.0, "spread": 1.9}, "perfect crystal": {"r²SCAN": 2.2, "PBEsol": 1.8, "RPBE": 3.7, "spread": 1.9}}, "at_400_C": {"easiest direction": {"r²SCAN": 7.2, "PBEsol": 8.1, "RPBE": 8.2, "spread": 1.0}, "perfect crystal": {"r²SCAN": 7.2, "PBEsol": 7.0, "RPBE": 8.1, "spread": 1.1}}}}, "structures": {"of": "Pd in place of Al, with one Al vacancy, at the boundary, relaxed in r²SCAN", "cell_A": [[6.8402, -4.8015, 0.0], [1.689, 9.603, 0.0], [0.0, 0.0, 28.1067]], "boundary_at_z_A": 14.05, "symbols": "Cu Cu Cu Cu Cu Cu Cu Cu Al Al Al Al Al Al Al Al Al Al Al Al Al Al Al Al Cu Cu Cu Cu Cu Cu Cu Cu Cu Cu Cu Cu Cu Cu Cu Cu Cu Cu Cu Cu Cu Cu Cu Cu Cu Cu Cu Cu Cu Cu Cu Cu Cu Cu Cu Cu Cu Cu Cu Cu Al Al Al Al Al Al Al Al Al Al Al Al Al Al Al Al Al Al Al Al Al Al Al Al Al Al Al Al Al Al Al Al Al Al Al Al Al Al Al Al Al Al Al Al Al Al Al Al Al Al Al Al Al Al Al Al Al Al Al Al Al Al Al Al Al Al Al Al Al Al Al Al Al Al Al Al Al Al Pd", "lowest_form_A": [[1.46, 2.08, 0.71], [7.63, 3.55, 1.82], [1.59, 2.34, 26.37], [3.09, 0.71, 27.65], [2.31, 6.88, 0.71], [8.48, 8.35, 1.82], [2.43, 7.14, 26.37], [3.93, 5.51, 27.65], [5.3, 4.05, 1.02], [6.82, 1.18, 1.32], [2.38, 4.43, 1.5], [3.8, 1.88, 1.7], [5.43, 0.67, 26.75], [0.71, 0.08, 27.03], [3.82, 3.08, 27.09], [7.02, 2.82, 27.39], [6.14, 8.85, 1.02], [7.67, 5.98, 1.32], [3.22, 9.23, 1.5], [4.64, 6.68, 1.7], [6.27, 5.47, 26.75], [1.55, 4.88, 27.03], [4.67, 7.88, 27.09], [7.87, 7.62, 27.39], [5.32, 0.3, 3.06], [3.8, 1.77, 4.25], [2.29, 3.24, 5.42], [8.49, 4.71, 6.57], [6.14, 1.39, 7.77], [4.62, 2.85, 8.93], [3.14, 4.33, 10.12], [0.76, 0.95, 11.18], [6.99, 2.57, 12.36], [5.51, 4.12, 13.61], [7.08, 2.67, 14.78], [0.83, 1.0, 15.82], [3.17, 4.41, 17.08], [4.72, 2.99, 18.32], [6.25, 1.52, 19.45], [0.05, 0.05, 20.6], [2.4, 3.41, 21.78], [3.91, 1.95, 22.96], [5.4, 0.51, 24.16], [7.75, 3.88, 25.31], [6.17, 5.1, 3.06], [4.65, 6.57, 4.24], [3.14, 8.03, 5.41], [9.33, 9.53, 6.58], [6.99, 6.18, 7.73], [5.5, 7.66, 8.89], [4.01, 9.1, 10.1], [1.66, 5.8, 11.32], [7.87, 7.3, 12.31], [6.39, 8.9, 13.61], [7.87, 7.31, 14.74], [1.68, 5.86, 15.76], [4.06, 9.24, 17.12], [5.57, 7.79, 18.3], [7.09, 6.33, 19.44], [0.89, 4.86, 20.61], [3.24, 8.2, 21.77], [4.75, 6.75, 22.95], [6.24, 5.32, 24.16], [8.59, 8.68, 25.3], [1.46, 2.06, 3.27], [3.84, 4.24, 3.68], [6.16, 2.62, 3.72], [8.48, 4.72, 4.01], [5.3, 0.24, 5.63], [7.63, 2.39, 5.94], [2.31, 0.77, 6.08], [4.64, 2.92, 6.37], [2.29, 3.19, 7.98], [3.8, 0.53, 8.31], [6.97, 3.72, 8.39], [0.81, 1.03, 8.68], [6.14, 1.36, 10.32], [0.82, 3.48, 10.6], [3.15, 1.83, 10.78], [5.46, 4.04, 11.04], [3.14, 4.2, 12.68], [8.21, 4.85, 13.3], [4.72, 1.75, 13.1], [3.23, 0.73, 15.11], [1.68, 3.39, 15.36], [6.1, 0.24, 15.56], [4.77, 2.91, 15.79], [7.08, 2.61, 17.29], [4.67, 0.52, 17.75], [2.35, 2.08, 17.73], [0.06, -0.04, 18.04], [3.22, 4.54, 19.64], [0.9, 2.38, 19.97], [6.24, 3.99, 20.11], [3.89, 1.86, 20.42], [6.25, 1.63, 22.01], [4.75, 4.28, 22.34], [1.56, 1.08, 22.4], [7.74, 3.76, 22.75], [2.41, 3.48, 24.31], [7.74, 1.4, 24.6], [5.36, 2.99, 24.81], [3.07, 0.79, 25.09], [2.3, 6.86, 3.27], [4.69, 9.04, 3.68], [7.0, 7.42, 3.71], [9.32, 9.52, 4.02], [6.14, 5.04, 5.62], [8.49, 7.19, 5.94], [3.16, 5.57, 6.08], [5.5, 7.72, 6.35], [3.15, 7.97, 7.96], [4.64, 5.33, 8.32], [7.82, 8.51, 8.38], [1.65, 5.86, 8.74], [6.97, 6.12, 10.28], [1.66, 8.26, 10.6], [4.04, 6.64, 10.79], [6.36, 8.8, 11.03], [4.05, 9.03, 12.64], [8.86, 9.52, 13.13], [5.62, 6.56, 13.06], [2.42, 6.96, 13.48], [4.08, 5.52, 15.09], [6.93, 5.05, 15.65], [5.55, 7.71, 15.75], [7.91, 7.41, 17.27], [5.46, 5.32, 17.79], [3.16, 6.95, 17.59], [0.87, 4.77, 18.04], [4.09, 9.34, 19.66], [1.77, 7.18, 19.94], [7.08, 8.79, 20.11], [4.73, 6.64, 20.4], [7.09, 6.42, 22.0], [5.59, 9.08, 22.35], [2.41, 5.88, 22.4], [8.57, 8.56, 22.75], [3.26, 8.29, 24.31], [8.59, 6.2, 24.6], [6.21, 7.79, 24.81], [3.91, 5.59, 25.09], [1.91, 1.99, 13.29]], "top_of_the_easiest_route_A": [[1.46, 2.08, 0.71], [7.63, 3.55, 1.82], [1.59, 2.34, 26.37], [3.09, 0.71, 27.65], [2.31, 6.88, 0.71], [8.48, 8.35, 1.82], [2.43, 7.14, 26.37], [3.93, 5.51, 27.65], [5.3, 4.05, 1.02], [6.82, 1.18, 1.32], [2.38, 4.43, 1.5], [3.8, 1.88, 1.7], [5.43, 0.67, 26.75], [0.71, 0.08, 27.03], [3.82, 3.08, 27.09], [7.02, 2.82, 27.39], [6.14, 8.85, 1.02], [7.67, 5.98, 1.32], [3.22, 9.23, 1.5], [4.64, 6.68, 1.7], [6.27, 5.47, 26.75], [1.55, 4.88, 27.03], [4.67, 7.88, 27.09], [7.87, 7.62, 27.39], [5.32, 0.31, 3.06], [3.8, 1.78, 4.25], [2.3, 3.25, 5.41], [8.5, 4.74, 6.58], [6.15, 1.42, 7.72], [4.66, 2.9, 8.89], [3.15, 4.39, 10.01], [0.88, 1.0, 11.32], [7.02, 2.57, 12.3], [5.65, 4.1, 13.65], [7.02, 2.41, 14.73], [0.84, 1.02, 15.81], [3.2, 4.36, 17.09], [4.71, 2.93, 18.31], [6.23, 1.47, 19.45], [0.04, 0.02, 20.62], [2.39, 3.36, 21.77], [3.9, 1.92, 22.95], [5.39, 0.5, 24.16], [7.75, 3.87, 25.31], [6.17, 5.11, 3.06], [4.66, 6.59, 4.25], [3.15, 8.06, 5.42], [9.33, 9.53, 6.56], [7.02, 6.22, 7.77], [5.52, 7.69, 8.94], [4.05, 9.16, 10.14], [1.63, 5.84, 11.14], [7.93, 7.38, 12.37], [6.36, 8.93, 13.6], [7.82, 7.32, 14.78], [1.71, 5.77, 15.8], [4.01, 9.14, 17.11], [5.55, 7.73, 18.32], [7.08, 6.28, 19.46], [0.88, 4.81, 20.61], [3.23, 8.17, 21.78], [4.74, 6.73, 22.96], [6.24, 5.3, 24.16], [8.59, 8.67, 25.31], [1.46, 2.07, 3.27], [3.85, 4.26, 3.68], [6.16, 2.63, 3.72], [8.48, 4.73, 4.01], [5.31, 0.25, 5.62], [7.66, 2.42, 5.93], [2.33, 0.78, 6.09], [4.66, 2.94, 6.35], [2.3, 3.2, 7.96], [3.83, 0.56, 8.32], [7.0, 3.74, 8.37], [0.83, 1.06, 8.74], [6.14, 1.4, 10.26], [0.88, 3.48, 10.61], [3.22, 1.92, 10.78], [5.39, 4.04, 11.11], [8.09, 4.86, 13.18], [4.69, 1.85, 13.1], [3.26, 0.63, 15.13], [1.78, 2.72, 14.23], [6.13, 0.13, 15.63], [4.74, 2.82, 15.79], [7.07, 2.54, 17.3], [4.62, 0.46, 17.76], [2.32, 2.08, 17.63], [0.02, -0.08, 18.06], [3.23, 4.5, 19.65], [0.9, 2.34, 19.95], [6.22, 3.94, 20.12], [3.87, 1.8, 20.41], [6.24, 1.59, 22.0], [4.74, 4.25, 22.35], [1.55, 1.05, 22.41], [7.72, 3.73, 22.76], [2.41, 3.47, 24.31], [7.74, 1.38, 24.6], [5.36, 2.98, 24.81], [3.06, 0.78, 25.09], [2.31, 6.88, 3.27], [4.69, 9.06, 3.68], [7.0, 7.43, 3.72], [9.32, 9.53, 4.01], [6.16, 5.07, 5.63], [8.49, 7.21, 5.94], [3.17, 5.59, 6.07], [5.51, 7.74, 6.37], [3.18, 8.03, 7.98], [4.68, 5.38, 8.29], [7.85, 8.55, 8.4], [1.66, 5.9, 8.64], [7.02, 6.14, 10.35], [1.7, 8.33, 10.58], [4.07, 6.64, 10.79], [6.4, 8.86, 11.04], [4.01, 8.93, 12.68], [8.86, 9.66, 13.1], [5.67, 6.52, 13.09], [2.48, 6.69, 13.23], [4.04, 5.34, 14.99], [2.52, 8.17, 15.39], [6.96, 4.95, 15.62], [5.52, 7.57, 15.77], [7.89, 7.37, 17.3], [5.49, 5.26, 17.77], [3.18, 6.81, 17.75], [0.89, 4.71, 18.04], [4.06, 9.29, 19.65], [1.73, 7.14, 19.98], [7.07, 8.74, 20.11], [4.72, 6.6, 20.42], [7.09, 6.4, 22.01], [5.58, 9.05, 22.35], [2.4, 5.84, 22.4], [8.57, 8.54, 22.76], [3.25, 8.28, 24.31], [8.58, 6.19, 24.61], [6.21, 7.78, 24.81], [3.9, 5.58, 25.09], [3.09, 4.11, 12.67]]}, "run_times": ["search for forms and paths on the learned potential PET-MAD (143 atoms): 2,455 s on 16 vCPUs (Intel Xeon).", "r²SCAN relaxations of forms, paths and saddles in the DFT code, 9 runs (143 atoms): 22 to 102 s each on one H100.", "force constants on the learned potential PET-MAD, from which DFT's optimiser starts, 8 runs (143 atoms): 54 to 174 s each on 8 vCPUs (AMD EPYC, Intel Xeon).", "search for forms and paths on the learned potential PET-MAD, 10 runs (95 to 143 atoms): 2 to 535 s each on 8 vCPUs (AMD EPYC, Intel Xeon).", "r²SCAN single point, with a search for lower electronic states, in the DFT code, 9 runs (143 atoms): 33 to 40 s each on one H100.", "PBEsol stresses of the perfect crystal, for its lattice, in the DFT code (6 atoms): 51 s on 16 vCPUs (AMD EPYC).", "PBEsol single point, with a search for lower electronic states, in the DFT code, 3 runs (143 atoms): 17 to 20 s each on one H100.", "RPBE stresses of the perfect crystal, for its lattice, in the DFT code (6 atoms): 49 s on 16 vCPUs (AMD EPYC).", "RPBE single point, with a search for lower electronic states, in the DFT code, 3 runs (143 atoms): 19 to 22 s each on one H100.", "r²SCAN single point, with a search for lower electronic states, in the DFT code (144 atoms): 30 s on one H200.", "PBEsol single point, with a search for lower electronic states, in the DFT code (144 atoms): 15 s on one H200.", "RPBE single point, with a search for lower electronic states, in the DFT code (144 atoms): 20 s on one H200.", "r²SCAN relaxations of forms, paths and saddles in the DFT code, 13 runs (95 atoms): 157 to 579 s each on 8 vCPUs (AMD EPYC 9755).", "r²SCAN single point, with a search for lower electronic states, in the DFT code, 7 runs (95 to 96 atoms): 247 to 541 s each on 8 vCPUs (AMD EPYC, AMD EPYC 9755).", "PBEsol single point, with a search for lower electronic states, in the DFT code, 4 runs (95 to 96 atoms): 120 to 202 s each on 8 vCPUs (AMD EPYC, AMD EPYC 9755).", "RPBE single point, with a search for lower electronic states, in the DFT code, 4 runs (95 to 96 atoms): 129 to 251 s each on 8 vCPUs (AMD EPYC, AMD EPYC 9755)."]}